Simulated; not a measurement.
{"formula": "CsCeSe2", "space_group": "P6_3/mmc", "property": "orbital make-up of the electronic states", "method": {"name": "r²SCAN+rVV10, with Löwdin's projections of the states", "program": "our DFT code", "known_error": "In our tests on 61 crystals, our DFT code and VASP agreed within 0.05 eV on a centre and 1 point on a share nine times in ten, but another choice of orbitals often changes a share by 10 to 60% of itself, and typically moves a centre by 0.1 eV, or by 0.3 for an early metal's d and 0.7 for a metal's p."}, "notes": ["Our DFT code projects the states on free atoms' orbitals, made orthogonal by Löwdin's method, and our own script averages over energy, so counts and shares are approximate.", "A shell's centre is the mean energy of the middle 80% of its filled states, over all its element's atoms, and its marks are the means around their 10% and 90% points. Its count includes its share of the bonds, so a formally empty shell has one too.", "Energies are from the valence-band top, and states are counted down to −12 eV, or −17 for Cs 5p, Ce 5d and Se 4p. A shell may have gaps between its marks, so its centre is a mean and needn't be a level. Weight in a distant band can pull a mark far out, and the centre too.", "The shares of the highest filled and the lowest empty state are means over any states that are degenerate with them. Those within 0.3 eV can differ, since a flatter band nearby can outweigh that state.", "The rest of the states lies in shells that aren't named, such as most elements' outer s, or in no orbital, as between the atoms. Most metals' empty p shells aren't projected on, so their neighbours' counts and shares take in part of that weight.", "The empty d shell of Cs isn't projected on, so the other atoms' shares take in part of that weight.", "The d shell of Ce is wide enough to take in part of the neighbours' states, so its weight in the filled states can be too high.", "These states are calculated without spin–orbit coupling, which would split Ce 4f, Cs 5p and Se 4p.", "The remaining notes are on the crystal's structure and ground state.", "r²SCAN leaves the 4f electron of trivalent Ce at the Fermi level, which can make an insulator a metal. A partly filled 4f shell has several states in r²SCAN, and a calculation can end in one that is up to 0.1 eV per atom above the lowest.", "r²SCAN+rVV10 can choose the wrong magnetic order, or give one to a crystal that really has none."], "caution": "The crystal's structure or ground state is in some doubt; see the notes after the results.", "values": {"filled_shells": {"Cs 5p": {"electrons_per_atom": 6.0, "centre_eV": -9.4, "lower_mark_eV": -9.7, "upper_mark_eV": -9.2}, "Ce 5d": {"electrons_per_atom": 1.7, "centre_eV": null, "lower_mark_eV": null, "upper_mark_eV": -2.3}, "Ce 4f": {"electrons_per_atom": 1.2, "centre_eV": -0.24, "lower_mark_eV": -2.0, "upper_mark_eV": 0.0}, "Se 4p": {"electrons_per_atom": 4.8, "centre_eV": -2.57, "lower_mark_eV": -3.4, "upper_mark_eV": -1.9}}, "shares_within_0.3_eV_of_the_valence_band_top_percent": {"Ce 4f": 99}, "shares_within_0.3_eV_of_the_conduction_band_bottom_percent": {"Ce 4f": 87, "Ce 5d": 7, "Se 4p": 2, "the rest": 4}, "shares_of_the_highest_filled_state_percent": {"Ce 4f": 100}, "shares_of_the_lowest_empty_state_percent": {"Ce 5d": 67, "Se 4p": 4, "the rest": 28}}, "structure": {"cell": {"a": 4.403, "c": 16.605}, "sites": [["Cs", "2c", "1/3", "2/3", 0.25], ["Ce", "2a", 0, 0, 0], ["Se", "4f", "1/3", "2/3", 0.596]], "relaxed_in": "r²SCAN+rVV10", "starting_structure": "a calculated one from the Open Quantum Materials Database"}, "ground_state": {"method": "r²SCAN+rVV10", "program": "our DFT code", "energy_above_hull_meV_per_atom": 0, "magnetic_order": "antiferromagnetic", "kind_of_order_is_decided_in_this_method": false}, "notes_on_the_results": {"notes": ["Part of Ce 5d lies far down, among the s bands, which pull its lower mark down to −11.5 eV, and can pull its centre too, which comes out at −3.62 eV, so neither is given as a value.", "The highest energy at which Cs 5p holds most of the states is −9.14 eV, and the next band begins 5.20 eV above that.", "The remaining notes are on the crystal's structure and ground state.", "The magnetic order is undecided, since the lowest states are too close to rank with confidence.", "The gap depends on the order: in r²SCAN+rVV10 and on the same k-points, another state, with a net moment of 1.0 μB per formula unit, has a gap that is 0.07 eV narrower.", "Beside the open 4f shell of trivalent Ce, the gap in r²SCAN+rVV10 usually opens at the 4f levels, and one of this size was typically a third of HSE06's in our tests."]}, "run_times": {"this_property": ["Our DFT code, r²SCAN+rVV10 single point with density of states (16 atoms, 84 k-points, 416-point k-mesh for the density of states, spin-polarised): 1.7 min on 16 vCPUs (Intel Xeon)."]}}